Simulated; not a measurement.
{"formula": "Sc6Ru5Pt", "space_group": "Cmmm", "property": "Mössbauer parameters", "of": {"nucleus": "99Ru"}, "method": {"name": "r²SCAN", "program": "dft", "known_error": "In our tests its isomer shifts missed 11 measured ones by 0.06 mm/s on average, of a range of 1.9."}, "notes": ["The parameters are for atoms at rest. Velocities are for the γ ray of 89.4 keV. The coupling is eQVzz, for the excited level's tabulated quadrupole moment Q of +231 mb (Stone, IAEA, INDC(NDS)-0833, 2021). A site's number counts its element's sites in the structure's order.", "The isomer shift is against Ru metal, from the density at the nucleus by a straight line that is fitted to the measured shifts of 11 sites. Four of those are complex ions, which we calculated in salts of our own choice. We haven't compared this nucleus's calculated couplings with measured ones.", "Spin–orbit coupling is left out, which can move the gradients at and beside Pt. In our tests it moved some heavy elements' by next to nothing, and Bi's in Bi₂Se₃ by over half."], "caution": "Some of these results are doubtful; see the notes after them.", "structure": {"cell": {"a": 4.535, "b": 13.578, "c": 6.4}, "sites": [["Sc", "4k", 0, 0, 0.2445], ["Sc", "8n", 0, 0.3308, 0.2478], ["Ru", "2b", 0.5, 0, 0], ["Ru", "4i", 0, 0.166, 0], ["Ru", "4j", 0, 0.166, 0.5], ["Pt", "2c", 0.5, 0, 0.5]], "relaxed_in": "r²SCAN", "starting_structure": "a calculated one from the Alexandria database"}, "values": {"sites": {"Ru1": {"isomer_shift_mm_per_s": -0.16, "quadrupole_coupling_mm_per_s": 0.3, "Vzz_1e21_V_per_m2": 3.85, "asymmetry": 0.31, "Vzz_axis": "along c"}, "Ru2": {"isomer_shift_mm_per_s": -0.1, "quadrupole_coupling_mm_per_s": 0.06, "Vzz_1e21_V_per_m2": 0.83, "asymmetry": 0.14, "Vzz_axis": "along b"}, "Ru3": {"isomer_shift_mm_per_s": -0.18, "quadrupole_coupling_mm_per_s": null}}, "mean_isomer_shift_mm_per_s": -0.14}, "ground_state": {"method": "r²SCAN", "program": "dft", "energy_above_hull_meV_per_atom": 0, "magnetic_order": "none"}, "notes_on_the_results": {"notes": ["At Ru2, a coarser mesh of k-points changes the quadrupole coupling by 0.01 mm/s.", "At Ru3 the quadrupole coupling comes out as 0.14 mm/s in size. That isn't given as a value, since a coarser mesh of k-points changes it by 0.05 mm/s.", "By Löwdin's projections, Ru1's d orbitals hold 7.64 electrons, and dxy + dx²−y² − (dxz + dyz)/2 − dz² is +0.03, with z along the axis of Vzz; Ru2's d orbitals hold 7.63 electrons, and dxy + dx²−y² − (dxz + dyz)/2 − dz² is +0.01, with z along the axis of Vzz. These counts move charge from anions to cations, so they compare only between sites with like neighbours, and to about 0.03 electron. A positive imbalance makes Vzz more positive, but uneven p orbitals, which aren't counted, often outweigh it."]}, "run_times": {"this_property": ["r²SCAN single point with electric field gradients (12 atoms, 960 k-points): 23 s on 16 vCPUs (AMD EPYC).", "r²SCAN single point with electric field gradients (12 atoms, 432 k-points): 39 s on 4 vCPUs (AMD EPYC).", "r²SCAN single point (12 atoms, 432 k-points): 50 s on 4 vCPUs (AMD EPYC).", "Together these used 12 vCPU-minutes."]}}